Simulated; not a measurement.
{"material": "amorphous SiO₂/largely crystalline HfO₂ with an oxide layer of 75% Ge and 25% Th", "family": "dipole layers between amorphous silica and largely crystalline hafnia", "design": {"dopant": "Ge", "codopant": "Th", "share": 25}, "added_cations_1e14_per_cm2": {"Ge": 5.44, "Th": 1.81}, "method": "Learned potentials made this structure. NEP89 quenched the two films, and PET-MAD relaxed them, and then, with every mass set to 25 u, melted the middle of the stack at 5000 K, held it at 3200 K for 4.5 ps, cooled it to 1400 K in 9 ps and then to 100 K, and relaxed it. r²SCAN at 500 eV (PAW, Γ point, dipole correction) then relaxed it for up to 12 steps, towards 0.12 eV/Å. Atoms tagged 0 stayed where the potentials put them, and those tagged 2 moved as one body. The undoped stacks' and crystalline oxides' values were calculated beforehand in the DFT code, with the same PAW files. A threshold shift is the vacuum step of a blank, which is the same stack with a layer of HfO₂, less this stack's.", "check_against_measurements": "This method missed its check: for six elements, differences between mean shifts were 0.32 V off, where 0.25 was allowed and predicting no change gives 0.44. That supports a large change's direction, and not its size. The other quantities are unchecked. No measured shift was compared for Ge. No measured shift was compared for Th.", "limits": "There is no silicon channel, gate metal or fixed charge, and the layer was put at the interface by hand. The potentials have no explicit long-range electrostatics. PET-MAD's energies favour large dipoles more than r²SCAN's do, so it probably exaggerates differences between layers. The slab's free faces can set its gap. The melt's height is fixed by an assumed volume for each oxide, which the added thickness mostly repeats.", "note": "This is one small glass. Its step scatters from glass to glass by 0.6 to 1.2 V, depending on the layer, so only the mean of many is a prediction. A state's shares are as the DFT code divides it among the atoms, and another division would give other shares.", "zero_of_the_shifts": "The blank only adds HfO₂ to HfO₂, which should shift nothing, yet its vacuum step lies 0.26 ± 0.05 V from that of the stack with no layer, for an unknown cause. So the zero of these shifts is unsure by about that much, and those from the blank were mostly more negative than the measured ones. This layer's mean shift is negative from the blank and positive from the stack with no layer, so the calculation doesn't show which way it moves a threshold.", "threshold_shift_of_all_cells_V": {"mean": -0.106, "standard_error": 0.07, "cells": 124, "mean_from_the_stack_with_no_layer": 0.166}, "r2SCAN": {"vacuum_step_hafnia_less_silica_eV": -1.319, "slab_gap_eV": 3.944, "highest_filled_state_shares": {"Si": 0.0, "O": 0.96, "Hf": 0.03, "Ge": 0.0, "Th": 0.0}, "lowest_empty_state_shares": {"Si": 0.01, "O": 0.6, "Hf": 0.12, "Ge": 0.2, "Th": 0.08}, "threshold_shift_V": -0.074, "largest_force_left_eV_per_angstrom": 0.914, "dopants": {"Ge": {"effective_coordination_number": 4.11, "oxygen_bond_angstrom": 1.767, "share_of_its_oxygens_on_Si": 0.22, "share_of_its_oxygens_on_Hf": 0.65}, "Th": {"effective_coordination_number": 5.21, "oxygen_bond_angstrom": 2.329, "share_of_its_oxygens_on_Si": 0.18, "share_of_its_oxygens_on_Hf": 0.64}}, "Si_O_Si_bridges": 44, "oxygens_on_one_Si": 8, "O_O_bonds": 0}, "structure_from_the_learned_potentials": {"cell_angstrom": [10.5, 10.5, 29.0], "elements": "Si O O O O O O O O O Si Si O Si O O O O O Si O O Si Si Si O O Si O O O O O Si Si Si Si O O O Si O Si O O Si O Si O O O O O O O Si Si O O Si O Si Si O O Si O O O O O Si Hf Hf O Hf Hf O O O Hf O Hf O O O O O O O O O O O Hf Hf O O O O O O O O O O O Hf O O O Hf O Hf Hf O Hf O O Hf O Hf Hf O O Hf O O Hf O O Hf Hf O Hf O O O Hf O Hf O O Hf O Ge O O Ge O Th O O O Ge O O Ge O O O Ge O O Ge O O Th", "tags": "010010000000111110100001100110100011110101010110101010110010011000011110111212122212222222211122112221121221121212111212122211122111212111121221111111111111111111111111", "positions_angstrom": [[1.001, 0.464, 6.094], [0.712, 9.242, 9.904], [0.733, 9.462, 5.467], [10.414, 1.648, 5.752], [2.534, 8.836, 11.715], [9.079, 9.995, 8.431], [3.467, 5.588, 7.306], [7.79, 6.24, 5.105], [2.524, 7.428, 5.48], [0.857, 7.606, 7.418], [3.625, 1.691, 6.557], [9.263, 5.832, 5.688], [9.495, 2.185, 12.05], [4.057, 9.282, 11.451], [7.024, 1.189, 12.153], [7.419, 3.84, 11.951], [7.955, 4.798, 9.575], [1.061, 4.887, 7.655], [1.482, 1.611, 12.308], [0.24, 6.236, 8.048], [2.949, 3.075, 7.044], [9.174, 3.035, 7.785], [0.988, 7.881, 5.816], [8.008, 5.141, 11.176], [2.224, 4.282, 10.886], [4.939, 6.402, 5.157], [7.831, 2.153, 5.727], [0.394, 2.05, 11.221], [10.432, 6.409, 9.579], [4.55, 7.909, 7.238], [0.86, 3.468, 10.615], [6.599, 3.22, 7.785], [0.977, 0.293, 7.699], [2.572, 4.368, 7.918], [7.974, 2.355, 11.548], [0.073, 10.396, 8.97], [0.207, 6.218, 11.141], [7.345, 8.938, 10.279], [10.41, 6.859, 5.096], [5.197, 8.172, 11.804], [3.802, 6.824, 6.272], [4.949, 1.698, 10.215], [9.294, 2.764, 6.161], [7.914, 2.26, 9.933], [5.089, 1.95, 5.889], [6.391, 7.702, 10.804], [3.003, 4.222, 9.472], [7.906, 3.385, 8.762], [2.88, 2.594, 14.613], [3.947, 0.714, 7.791], [5.055, 2.684, 13.074], [9.305, 6.053, 7.312], [0.056, 1.169, 9.935], [6.349, 5.993, 7.267], [1.741, 5.76, 11.295], [3.769, 3.519, 13.554], [7.565, 9.588, 8.761], [6.233, 4.165, 5.331], [0.109, 7.618, 11.857], [6.339, 5.727, 5.661], [6.504, 0.295, 8.536], [4.945, 0.506, 9.063], [0.909, 8.956, 11.492], [2.498, 0.951, 5.646], [7.126, 8.416, 7.742], [6.422, 2.822, 6.198], [9.533, 4.225, 5.436], [8.664, 6.264, 18.461], [5.648, 7.069, 9.522], [3.049, 3.792, 12.148], [4.354, 9.731, 9.906], [5.906, 7.376, 7.973], [6.995, 5.225, 18.474], [2.798, 0.577, 18.984], [8.026, 1.301, 16.887], [8.829, 7.063, 23.476], [3.505, 5.484, 18.397], [1.826, 8.318, 21.891], [5.225, 8.068, 15.033], [1.829, 0.343, 22.086], [3.578, 9.73, 22.375], [5.328, 8.318, 21.893], [8.663, 8.074, 19.726], [0.081, 5.914, 23.899], [3.578, 3.107, 23.846], [8.828, 5.591, 22.09], [0.078, 8.353, 23.848], [5.327, 3.067, 21.89], [7.074, 3.106, 23.845], [7.078, 8.356, 23.851], [3.58, 0.667, 23.9], [4.224, 4.882, 14.277], [1.967, 9.126, 18.036], [8.364, 9.086, 17.901], [3.578, 4.478, 22.375], [0.078, 9.728, 22.378], [2.635, 4.088, 17.172], [9.992, 3.49, 18.121], [0.079, 3.105, 23.844], [7.077, 0.666, 23.904], [1.829, 3.068, 21.89], [6.756, 4.146, 20.13], [8.55, 1.376, 19.562], [3.579, 5.916, 23.902], [8.926, 1.735, 14.601], [8.827, 8.318, 21.893], [5.33, 0.342, 22.086], [4.692, 6.299, 15.545], [1.127, 1.444, 19.275], [5.327, 5.592, 22.086], [0.698, 2.142, 16.055], [7.078, 9.728, 22.38], [1.801, 6.181, 19.021], [1.83, 7.063, 23.473], [10.481, 5.47, 18.689], [3.892, 1.71, 20.084], [10.097, 2.436, 19.891], [8.827, 0.342, 22.09], [5.857, 1.128, 15.084], [5.329, 1.813, 23.473], [3.233, 1.252, 17.066], [8.828, 1.814, 23.475], [5.328, 7.063, 23.476], [7.077, 5.917, 23.9], [3.957, 7.184, 19.342], [1.612, 8.136, 19.822], [0.047, 4.341, 20.344], [0.079, 0.666, 23.9], [1.829, 1.815, 23.473], [0.066, 9.417, 20.235], [10.319, 9.448, 15.828], [9.183, 3.098, 16.318], [7.077, 4.479, 22.375], [0.173, 9.93, 12.528], [0.079, 4.479, 22.374], [7.542, 9.614, 15.225], [10.345, 7.019, 20.033], [7.108, 9.627, 20.201], [5.283, 8.515, 19.744], [1.831, 5.593, 22.083], [7.164, 0.527, 18.575], [3.574, 8.357, 23.845], [8.827, 3.068, 21.891], [1.541, 8.228, 16.178], [8.54, 7.143, 15.542], [5.196, 2.926, 20.034], [0.288, 6.692, 16.991], [7.64, 4.139, 16.941], [10.086, 6.271, 15.366], [3.127, 6.905, 16.495], [0.7, 0.683, 14.162], [4.071, 4.334, 19.919], [3.402, 9.53, 20.25], [5.34, 9.765, 18.045], [7.552, 0.867, 15.222], [7.228, 6.514, 11.517], [9.888, 4.581, 15.188], [5.29, 1.426, 11.932], [4.372, 0.034, 12.477], [6.74, 7.126, 19.577], [0.853, 7.128, 14.565], [2.362, 2.624, 16.336], [2.427, 9.73, 15.098], [5.985, 2.098, 18.703], [8.744, 8.765, 16.199], [9.529, 5.286, 11.724], [5.339, 5.63, 17.336], [4.597, 9.997, 15.808]]}, "structure_after_r2SCAN": {"cell_angstrom": [10.5, 10.5, 29.0], "elements": "Si O O O O O O O O O Si Si O Si O O O O O Si O O Si Si Si O O Si O O O O O Si Si Si Si O O O Si O Si O O Si O Si O O O O O O O Si Si O O Si O Si Si O O Si O O O O O Si Hf Hf O Hf Hf O O O Hf O Hf O O O O O O O O O O O Hf Hf O O O O O O O O O O O Hf O O O Hf O Hf Hf O Hf O O Hf O Hf Hf O O Hf O O Hf O O Hf Hf O Hf O O O Hf O Hf O O Hf O Ge O O Ge O Th O O O Ge O O Ge O O O Ge O O Ge O O Th", "tags": "010010000000111110100001100110100011110101010110101010110010011000011110111212122212222222211122112221121221121212111212122211122111212111121221111111111111111111111111", "positions_angstrom": [[1.001, 0.464, 6.094], [0.735, 9.331, 9.952], [0.733, 9.462, 5.467], [10.414, 1.648, 5.752], [2.559, 8.934, 11.787], [9.079, 9.995, 8.431], [3.467, 5.588, 7.306], [7.79, 6.24, 5.105], [2.524, 7.428, 5.48], [0.857, 7.606, 7.418], [3.625, 1.691, 6.557], [9.263, 5.832, 5.688], [9.553, 2.174, 12.062], [4.083, 9.348, 11.495], [7.065, 1.238, 12.173], [7.506, 3.868, 11.966], [7.958, 4.805, 9.568], [1.061, 4.887, 7.655], [1.554, 1.653, 12.251], [0.24, 6.236, 8.048], [2.949, 3.075, 7.044], [9.174, 3.035, 7.785], [0.988, 7.881, 5.816], [8.038, 5.171, 11.166], [2.224, 4.371, 10.856], [4.939, 6.402, 5.157], [7.831, 2.153, 5.727], [0.443, 2.094, 11.192], [10.397, 6.486, 9.56], [4.55, 7.909, 7.238], [0.854, 3.548, 10.632], [6.599, 3.22, 7.785], [0.977, 0.293, 7.699], [2.572, 4.368, 7.918], [8.031, 2.383, 11.559], [0.071, 10.432, 8.979], [0.213, 6.312, 11.114], [7.338, 8.951, 10.281], [10.41, 6.859, 5.096], [5.196, 8.201, 11.818], [3.802, 6.824, 6.272], [4.982, 1.739, 10.192], [9.294, 2.764, 6.161], [7.946, 2.267, 9.944], [5.089, 1.95, 5.889], [6.381, 7.716, 10.81], [3.01, 4.216, 9.459], [7.906, 3.385, 8.762], [2.975, 2.798, 14.491], [3.947, 0.714, 7.791], [5.131, 2.843, 12.941], [9.305, 6.053, 7.312], [0.068, 1.253, 9.887], [6.349, 5.993, 7.267], [1.76, 5.87, 11.2], [3.883, 3.714, 13.466], [7.565, 9.588, 8.761], [6.233, 4.165, 5.331], [0.138, 7.692, 11.87], [6.339, 5.727, 5.661], [6.504, 0.295, 8.536], [4.954, 0.527, 9.066], [0.931, 9.051, 11.552], [2.498, 0.951, 5.646], [7.126, 8.416, 7.742], [6.422, 2.822, 6.198], [9.533, 4.225, 5.436], [8.512, 6.976, 18.484], [5.638, 7.085, 9.525], [3.084, 3.956, 12.109], [4.356, 9.782, 9.942], [5.906, 7.376, 7.973], [6.901, 5.75, 18.696], [3.123, 0.698, 18.752], [7.989, 1.886, 16.998], [8.479, 7.457, 23.552], [3.318, 5.8, 18.375], [1.475, 8.711, 21.968], [5.311, 8.193, 15.173], [1.478, 0.736, 22.162], [3.228, 10.123, 22.451], [4.978, 8.711, 21.97], [8.504, 8.534, 19.845], [-0.269, 6.307, 23.975], [3.228, 3.5, 23.922], [8.478, 5.984, 22.166], [-0.272, 8.747, 23.924], [4.976, 3.461, 21.966], [6.724, 3.499, 23.922], [6.727, 8.75, 23.927], [3.229, 1.06, 23.976], [4.368, 5.073, 14.173], [1.832, 9.361, 18.05], [8.277, 9.641, 18.0], [3.228, 4.872, 22.451], [-0.272, 10.122, 22.454], [3.005, 4.388, 16.912], [10.842, 3.936, 18.098], [-0.271, 3.499, 23.92], [6.727, 1.06, 23.981], [1.478, 3.462, 21.966], [6.364, 4.685, 20.271], [9.102, 1.957, 19.508], [3.229, 6.309, 23.978], [9.077, 2.05, 14.766], [8.477, 8.711, 21.97], [4.98, 0.736, 22.162], [4.678, 6.423, 15.582], [1.422, 1.584, 18.921], [4.977, 5.986, 22.163], [0.864, 2.459, 16.005], [6.728, 10.122, 22.456], [1.694, 6.621, 19.099], [1.48, 7.456, 23.55], [10.245, 5.937, 18.774], [3.85, 1.949, 20.024], [10.779, 2.85, 19.854], [8.477, 0.735, 22.167], [5.902, 1.572, 15.105], [4.979, 2.207, 23.55], [3.452, 1.522, 16.878], [8.478, 2.208, 23.551], [4.978, 7.457, 23.552], [6.726, 6.31, 23.976], [4.318, 7.332, 19.034], [1.293, 8.631, 19.884], [-0.26, 4.746, 20.395], [-0.271, 1.06, 23.976], [1.479, 2.209, 23.549], [-0.258, 9.877, 20.29], [10.296, 9.752, 15.909], [9.504, 3.406, 16.625], [6.727, 4.873, 22.451], [0.201, 10.022, 12.591], [-0.271, 4.873, 22.45], [7.489, 10.079, 15.396], [10.181, 7.431, 20.19], [6.897, 10.12, 20.228], [5.137, 8.86, 19.777], [1.481, 5.987, 22.159], [7.539, 1.118, 18.866], [3.224, 8.75, 23.921], [8.477, 3.461, 21.967], [1.55, 8.471, 16.19], [8.448, 7.544, 15.674], [4.984, 3.314, 20.122], [0.243, 6.953, 17.036], [8.329, 4.547, 17.868], [9.946, 6.596, 15.455], [3.084, 7.114, 16.48], [0.693, 0.895, 14.175], [3.695, 4.581, 19.943], [3.199, 9.711, 20.286], [4.939, 10.073, 18.057], [7.584, 1.356, 15.346], [7.22, 6.524, 11.516], [9.628, 4.901, 15.317], [5.342, 1.502, 11.906], [4.472, 0.096, 12.517], [6.687, 7.549, 19.95], [0.723, 7.398, 14.616], [2.559, 2.895, 16.226], [2.469, 9.932, 15.115], [6.148, 2.426, 19.11], [8.689, 9.17, 16.319], [9.554, 5.365, 11.705], [5.434, 5.703, 17.289], [4.745, 10.239, 15.686]]}, "run_times": ["melt and quench of 2 cells with the learned potential PET-MAD, 64 runs (168 atoms): 2,076 to 5,942 s each on 4 vCPUs (AMD EPYC, Intel Xeon).", "r²SCAN relaxation, 127 runs (168 atoms): 163 to 1,431 s each on 16 vCPUs (AMD EPYC, Intel Xeon).", "HSE06 single point, 4 runs (168 atoms): 518 to 877 s each on 16 vCPUs (AMD EPYC, Intel Xeon)."]}